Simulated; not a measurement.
{"formula": "Sr2MnPt3Ge4", "space_group": "P-4m2", "property": "electric field gradients and quadrupole couplings", "method": {"name": "r²SCAN", "program": "dft", "known_error": "These runs use the DFT code's usual PAW data, as the ground state did."}, "notes": ["The gradients are for atoms at rest. Vzz is the tensor's principal value of largest size. A coupling is the size of eQVzz/h, for the isotope's tabulated quadrupole moment Q (Stone, IAEA, INDC(NDS)-0833, 2021). A site's number counts its element's sites in the structure's order.", "Spin–orbit coupling is left out, which can move the gradients at and beside Pt. In our tests it moved some heavy elements' by next to nothing, and Bi's in Bi₂Se₃ by over half.", "The gradients are those of the magnetic state, whose order, uneven filling of the orbitals or slight distortion can give a site a gradient or an asymmetry that the structure's symmetry forbids. Where it makes a site's atoms differ, the largest is given. An NQR line leaves out the hyperfine field of that order, which would split it.", "The remaining notes are on the crystal's structure and ground state.", "r²SCAN can give a metal moments that are too large, or that the real one lacks, and can choose the wrong order."], "caution": "Some of these results are doubtful; see the notes after them.", "values": {"sites": {"Sr": {"Vzz_1e21_V_per_m2": 1.78, "asymmetry": 0.37, "isotope": "87Sr", "quadrupole_coupling_size_MHz": 13.1, "highest_NQR_line_MHz": 2.16}, "Mn": {"Vzz_1e21_V_per_m2": 1.76, "asymmetry": 0.0, "isotope": "55Mn", "quadrupole_coupling_size_MHz": 14.0, "highest_NQR_line_MHz": 4.21}, "Pt1": {"Vzz_1e21_V_per_m2": 5.98, "asymmetry": 0.0, "Vzz_axis": "along c"}, "Pt2": {"Vzz_1e21_V_per_m2": -4.31, "asymmetry": 0.27, "Vzz_axis": "along c (towards a neighbouring Ge)"}, "Ge1": {"Vzz_1e21_V_per_m2": -6.8, "asymmetry": 0.0, "isotope": "73Ge", "quadrupole_coupling_size_MHz": 32.2, "highest_NQR_line_MHz": 5.37}, "Ge2": {"Vzz_1e21_V_per_m2": -8.22, "asymmetry": 0.0, "isotope": "73Ge", "quadrupole_coupling_size_MHz": 39.0, "highest_NQR_line_MHz": 6.49}, "Ge3": {"Vzz_1e21_V_per_m2": -5.73, "asymmetry": 0.07, "isotope": "73Ge", "quadrupole_coupling_size_MHz": 27.1, "highest_NQR_line_MHz": 4.52}}}, "structure": {"cell": {"a": 4.369, "c": 10.367}, "sites": [["Sr", "2g", 0, 0.5, 0.2535], ["Mn", "1a", 0, 0, 0], ["Pt", "1b", 0.5, 0.5, 0], ["Pt", "2g", 0, 0.5, 0.6211], ["Ge", "1c", 0.5, 0.5, 0.5], ["Ge", "1d", 0, 0, 0.5], ["Ge", "2g", 0, 0.5, 0.8687]], "relaxed_in": "r²SCAN", "starting_structure": "a calculated one from the Alexandria database"}, "ground_state": {"method": "r²SCAN", "program": "dft", "energy_above_hull_meV_per_atom": 13, "magnetic_order": "ferromagnetic"}, "notes_on_the_results": {"notes": ["By Löwdin's projections in the DFT code, Pt1's d orbitals hold 9.02 electrons, and dxy + dx²−y² − (dxz + dyz)/2 − dz² is −0.05, with z along the axis of Vzz; Pt2's d orbitals hold 8.97 electrons, and dxy + dx²−y² − (dxz + dyz)/2 − dz² is −0.08, with z along the axis of Vzz. These counts move charge from anions to cations, so they compare only between sites with like neighbours, and to about 0.03 electron. A positive imbalance makes Vzz more positive, but uneven p orbitals, which aren't counted, often outweigh it.", "The gradient at Pt1 and Pt2 is what is left of large parts that cancel.", "At Sr, Mn, Ge1, Ge2 and Ge3, a coarser mesh of k-points may change the gradient by up to a quarter, or by 0.04 × 10²¹ V/m² where it is small.", "We haven't compared a gradient at Pt1 and Pt2 with measurement, so the known error doesn't cover it."]}, "run_times": {"this_property": ["r²SCAN single point with electric field gradients (10 atoms, 1,960 k-points, spin-polarised): 59 s on 16 vCPUs (AMD EPYC).", "r²SCAN single point with electric field gradients on a coarser k-mesh as a check (10 atoms, 968 k-points, spin-polarised): 3.5 min on 4 vCPUs (Intel Xeon).", "r²SCAN single point (10 atoms, 512 k-points, spin-polarised): 45 s on 16 vCPUs (AMD EPYC).", "Together these used 42 vCPU-minutes."]}}